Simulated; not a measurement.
{"formula": "Zn2PtO4", "space_group": "P4_322", "property": "relaxed structure and formation energy", "method": {"name": "r²SCAN", "program": "our DFT code", "known_error": "On oxides and halides in our tests, it missed measured formation enthalpies by 0.07 eV per atom and volumes by 1% on average. Its competing phases and elements may have used one too. Put on one zero, their energies agreed within 0.13 meV per atom in nine of ten, but about one magnetic run in fifty ended in another state."}, "notes": ["A learned potential took the relaxation's first steps, and DFT finished it. No distortion of lower symmetry was looked for, except any that an order of spins or orbitals brings, so the crystal may be unstable against one.", "The values with spin–orbit coupling rest on a further run, with no atom moved. All the others leave it out. In our tests on six compounds, our DFT code and VASP differed by 0.01 eV per atom on average in the coupling's effect on the formation energy.", "The hull is built from a list of measured and predicted phases of these elements, in the same method. Most of those were relaxed by a learned potential and then loosely by DFT, which in a few left the potential's cell as it was.", "In our tests the cohesive energies of 22 transition metals missed by 0.4 eV per atom on average, and a compound carries its elements' errors in proportion.", "A label such as Zn1 counts that element's sites, in the structure's order.", "The formation energy is relative to hcp Zn, fcc Pt and O₂ molecules.", "The gap of an oxide of Zn, Cd, In or tetravalent Sn in r²SCAN is often half the real one."], "values": {"formation_energy_eV_per_atom": -1.233, "energy_above_hull_meV_per_atom": 0, "cohesive_energy_eV_per_atom": 4.09, "band_gap_eV": 2.2, "gap_is_direct": true, "least_direct_gap_eV": 2.2, "density_g_per_cm3": 8.31, "volume_Å3_per_atom": 11.13, "magnetic_order": "none", "formation_energy_with_spin_orbit_eV_per_atom": -1.245, "band_gap_with_spin_orbit_eV": 2.15, "least_direct_gap_with_spin_orbit_eV": 2.15, "dimensions_of_bonding": 3, "is_polar": false, "nearest_neighbours_Å": {"Zn–O": 1.97, "Pt–O": 2.01}, "neighbours": {"Zn1": "6 O (2 at 2.05, 2 at 2.09 and 2 at 2.16 Å) [ZnO₆ octahedron, angles 82 to 101°]", "Zn2": "4 O (2 at 1.97 and 2 at 2.01 Å) [ZnO₄ tetrahedron]", "Pt": "6 O (2 at 2.01, 2 at 2.02 and 2 at 2.05 Å) [PtO₆ octahedron, angles 83 to 95°]", "O1": "3 Zn (1 at 1.97, 1 at 2.05 and 1 at 2.09 Å) and 1 Pt at 2.01 Å", "O2": "2 Zn at 2.01 and 2.16 Å and 2 Pt at 2.02 and 2.05 Å"}, "shortest_distances_of_other_pairs_Å": {"Zn–Zn": 2.9, "Zn–Pt": 3.03, "Pt–Pt": 3.05}, "lowest_mixture_of_other_formulas": [{"formula": "ZnO", "space_group": "P6_3mc", "share_of_atoms": 0.571, "formation_energy_eV_per_atom": -1.636, "structure_is_from": "the Materials Project"}, {"formula": "PtO2", "space_group": "Pnnm", "share_of_atoms": 0.429, "formation_energy_eV_per_atom": -0.625, "structure_is_from": "the Materials Project"}], "energy_above_that_mixture_meV_per_atom": -30}, "structure": {"cell": {"a": 6.051, "c": 8.512}, "sites": [["Zn", "4a", 0, 0.2298, 0], ["Zn", "4c", 0.2529, 0.2529, 0.625], ["Pt", "4b", 0.5, 0.2449, 0], ["O", "8d", 0.0148, 0.2609, 0.2442], ["O", "8d", 0.2554, 0.4775, 0.013]], "relaxed_in": "r²SCAN", "before_relaxation": {"source": "a guess, made by putting other elements into another crystal's structure, and relaxing or resizing it with learned potentials", "space_group": "P4_322", "cell": {"a": 6.049, "c": 8.484}, "sites": [["Zn", "4a", 0, 0.2301, 0], ["Zn", "4c", 0.253, 0.253, 0.625], ["Pt", "4b", 0.5, 0.2445, 0], ["O", "8d", 0.0148, 0.2603, 0.2442], ["O", "8d", 0.2552, 0.4763, 0.0121]]}}, "notes_on_the_results": {"notes": ["Through its 6 O, Zn1 shares edges with 2 Zn and 4 Pt, and corners with 6 Zn (Zn–O–Zn 119 to 122°). Through its 4 O, Zn2 shares corners with 6 Zn (Zn–O–Zn 119 to 122°) and 6 Pt. Through its 6 O, Pt shares edges with 4 Zn and 2 Pt, and corners with 6 Zn.", "Another structure of this formula, one from the Materials Project in space group Imma, lies 13 meV per atom above the crystal.", "The relaxed crystal is itself among the listed phases, one built by analogy with a form of Zn₂TiO₄.", "No moments survive from a start with parallel spins.", "The band gap is direct, at A."]}, "run_times": {"relaxation_and_ground_state": ["The learned potential PET-MAD, first guess at the structure, which DFT may not use (28 atoms): 12 s on 4 vCPUs (Intel Xeon).", "Our DFT code, r²SCAN single point, 3 runs (28 atoms): from 19 s (36 k-points) to 42 s (108 k-points) on 4 vCPUs (AMD EPYC), summing to 91 s.", "Our DFT code, r²SCAN relaxation (28 atoms, 36 k-points, 5 steps): 13 s on 16 vCPUs (AMD EPYC).", "Our DFT code, r²SCAN single point with band energies, 2 runs (28 atoms, 36 k-points): 15 s (bands at 26 k-points) and 27 s (bands at 65 k-points) on 16 vCPUs (AMD EPYC).", "Our DFT code, r²SCAN single point with band energies (28 atoms, 36 k-points, bands at 18 k-points): 40 s on 4 vCPUs (AMD EPYC).", "Our DFT code, r²SCAN+SOC single point with band energies (28 atoms, 36 k-points, bands at 13 k-points): 38 s on 16 vCPUs (AMD EPYC).", "Together these used 34 vCPU-minutes."]}}